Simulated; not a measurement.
{"formula": "CaVSeO6", "space_group": "P-31c", "property": "orbital make-up of the electronic states", "method": {"name": "r²SCAN, with Löwdin's projections of the states", "program": "our DFT code", "known_error": "In our tests on 61 crystals, our DFT code and VASP agreed within 0.05 eV on a centre and 1 point on a share nine times in ten, but another choice of orbitals often changes a share by 10 to 60% of itself, and typically moves a centre by 0.1 eV, or by 0.3 for an early metal's d and 0.7 for a metal's p."}, "notes": ["Our DFT code projects the states on free atoms' orbitals, made orthogonal by Löwdin's method, and our own script averages over energy, so counts and shares are approximate.", "A shell's centre is the mean energy of the middle 80% of its filled states, over all its element's atoms, and its marks are the means around their 10% and 90% points. Its count includes its share of the bonds, so a formally empty shell has one too.", "What a shell has below the lowest energy that is counted, as in the 2s bands of N, O and F, is left out, so its count can be short.", "Energies are from the valence-band top, and states are counted down to −12 eV. A shell may have gaps between its marks, so its centre is a mean and needn't be a level. Weight in a distant band can pull a mark far out, and the centre too.", "The shares of the highest filled and the lowest empty state are means over any states that are degenerate with them. Those within 0.3 eV can differ, since a flatter band nearby can outweigh that state.", "The rest of the states lies in shells that aren't named, such as most elements' outer s, or in no orbital, as between the atoms. Most metals' empty p shells aren't projected on, so their neighbours' counts and shares take in part of that weight.", "The empty d shell of Ca is projected on for the shares, and not for the counts.", "The d shell of Ca is wide enough to take in part of the neighbours' states, so its weight in the filled states can be too high.", "These states are calculated without spin–orbit coupling, which would split Se 4p.", "The remaining notes are on the crystal's structure and ground state.", "r²SCAN can choose the wrong magnetic order, or give one to a crystal that really has none."], "caution": "The crystal's structure or ground state is in some doubt; see the notes after the results.", "structure": {"cell": {"a": 4.958, "c": 9.994}, "sites": [["Ca", "2b", 0, 0, 0], ["V", "2c", "1/3", "2/3", 0.25], ["Se", "2d", "2/3", "1/3", 0.25], ["O", "12i", 0.0164, 0.3907, 0.6464]], "relaxed_in": "r²SCAN", "starting_structure": "a calculated one from the Alexandria database"}, "values": {"filled_shells": {"V 3d": {"electrons_per_atom": 2.9, "centre_eV": -3.72, "lower_mark_eV": -7.0, "upper_mark_eV": -0.2}, "Se 4p": {"electrons_per_atom": 1.4, "centre_eV": -7.91, "lower_mark_eV": -8.1, "upper_mark_eV": -6.5}, "O 2p": {"electrons_per_atom": 4.8, "centre_eV": -4.11, "lower_mark_eV": -7.3, "upper_mark_eV": -2.4}}, "shares_within_0.3_eV_of_the_valence_band_top_percent": {"V 3d": 68, "O 2p": 26, "Se 4p": 1, "the rest": 5}, "shares_within_0.3_eV_of_the_conduction_band_bottom_percent": {"V 3d": 66, "O 2p": 26, "Ca 3d": 1, "Se 4p": 1, "the rest": 7}, "shares_of_the_highest_filled_state_percent": {"V 3d": 69, "O 2p": 26, "Se 4p": 1, "the rest": 3}, "shares_of_the_lowest_empty_state_percent": {"V 3d": 64, "O 2p": 23, "Ca 3d": 2, "Se 4p": 1, "the rest": 10}}, "ground_state": {"method": "r²SCAN", "program": "our DFT code", "energy_above_hull_meV_per_atom": 140, "magnetic_order": "antiferromagnetic"}, "notes_on_the_results": {"notes": ["The remaining notes are on the crystal's structure and ground state.", "In its magnetic order, a distortion strains the crystal by up to 0.2%, which is averaged out in the structure that is given.", "Without a U, the gap in r²SCAN of a compound with moments on an open d shell can be several times too narrow."]}, "run_times": {"this_property": ["Our DFT code, r²SCAN single point with density of states, 2 runs (36 atoms, 96 k-points, 588-point k-mesh for the density of states, spin-polarised): 3.0 to 3.4 min each on 16 vCPUs (AMD EPYC).", "Of these, the runs added for the analysis of the shells (methods run: r²SCAN) used 49 vCPU-minutes.", "Of these, the runs added for the analysis of the band edges (methods run: r²SCAN) used 54 vCPU-minutes.", "A calculation may also rest on runs that weren't added for it."]}}